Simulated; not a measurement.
{"property": "core-level binding energies and their shifts (XPS)", "surface": "dried amorphous SiO₂, with strained, exposed Si and 1.4 free OH per nm²", "species": "HCOOH (formic acid), after a reaction on the surface. It is split into CHO2 (bonded to the surface's Si) and H (bonded to the surface's O). Within the adsorbate 1 O–H bond opened. Within the slab 1 Si–O bond opened.", "structure_from": "r²SCAN+rVV10 in our DFT code relaxed it, after a search with a learned potential. That search was for the whole adsorbate and met this product on the way, so other products may lie lower, and the barrier to it wasn't calculated.", "series": ["Core levels of the products of the adsorption of the carboxylic acids, RCOOH, on dried amorphous SiO₂, with strained, exposed Si and 1.4 free OH per nm², changing the group R", "Core levels of the products of the adsorption of HCOOH on amorphous SiO₂, changing how the surface is ended"], "slab": "The slab was cut from a glass that the learned potential PET-MAD-S 1.6 quenched from the melt, and that r²SCAN+rVV10 relaxed to zero stress. Its lower part is held, and the cut bonds there are capped with H or OH. That potential chose which silanols to condense, and annealed the top, and r²SCAN+rVV10 then chose among several forms. Here its cell has 60 O, 29 Si, 10 H and C in all, on 1.45 nm², which makes 0.69 of the added species per nm². This is one patch of 1.5 nm² of one glass, whose sites differ from each other and from other patches'. It has strained small rings, and hollows about 5 Å deep. Its two silanols are a vicinal pair, with no hydrogen bond. One top Si is strongly flattened, and may be unusually reactive. The clean face is metastable, as a rearranged form of a slab of 95 atoms lies about 2.4 eV lower in r²SCAN+rVV10.", "definition": "A binding energy is the energy that takes one electron out of that atom's core shell, with the other electrons relaxed and the nuclei held, as in the main line of an X-ray photoelectron spectrum (XPS). It counts from the clean face's vacuum level, with the substrate's own lines held where they are on the clean face, as spectra are aligned in practice. A measured spectrum counts from the sample's Fermi level, and so lies several eV lower, so it's the distances between the lines here, the substrate's included, that compare with one. A shift is this line less the other, so that a positive one is a higher binding energy. Its initial-state part is the change in the depth of the shell's Kohn–Sham level without a hole, and its final-state part is the rest, which is negative where the hole is better screened. Satellites, multiplets and vibrations are left out.", "method": "Plane-wave PAW DFT in VASP 6.6.1, in r²SCAN, HSE06 and PBEsol, all on that one structure, with a cutoff of 450 eV, real-space projectors, Gaussian smearing of 0.05 eV, the Γ point, and the Coulomb kernel cut off across the vacuum. The PAW files are O, Si_GW, H and C. Each energy is the difference of two self-consistent total energies, with and without the hole (ΔSCF). The hole is spherical and has no spin, and the rest of the core is frozen. The runs have no spin. The electron leaves the slab. Our own classical correction turns the thin slab, with a hole in every cell, into a thick solid with one hole. It treats the hole as a charge in a layered dielectric (after Komsa and Pasquarello, Phys. Rev. Lett. 110, 095505, 2013), whose permittivity is the slab's own answer to a field in r²SCAN. With a hole the bands' fillings are held, with few or no empty bands, so VASP's warnings of too few bands and of their order are expected. The energy is minimised until a step gains under 3 meV, or for at most 16 steps (twice, if those still gain over 30), in PBEsol from the ground state's orbitals, and then in each other functional from the last one's. That aims at the state which grows out of the ground state, though where the hole pulls an empty level down, electrons can drift into it. Charges are Bader's, from critic2, and count the hole's own. They're only a rough guide to a shift, since a hole makes its atom's basin swell, and the border between two atoms of one element moves easily. So a species' gain of Bader electrons overstates what the hole draws from the slab, most of all where its atom is bonded to the surface. A bond here is a distance within about 0.4 Å of the sum of two covalent radii.", "scale": "The calculation gives only differences, so each functional is made to match one measured line of each element, which no shift depends on: O 1s at 539.9 eV in H2O gas (as given by Ozaki et al., 2016); C 1s at 290.84 eV in CH4 gas (as given by Wang and Chong, 2025); Si 2p3/2 at 107.1 eV in SiH4 gas (our estimate from the 107.3 eV that Ozaki et al., 2016 give for Si 2p, which we take for the doublet's centre).", "known_errors": "Our lab check was on OH, water and small molecules on oxides, half of them on TiO₂. r²SCAN missed 14 measured shifts between two lines of one element in one sample by 0.30 eV on average, or 11% of their mean size (HSE06 by 0.31 eV and PBEsol by 0.29 eV), and by 1.1 at most, and had the right sign in 14 of the 14 of 0.2 eV or more. It missed 4 distances between lines of unlike elements by 0.34 eV on average, or 0.16% (HSE06 by 0.26 eV and PBEsol by 0.53 eV), and by 0.5 at most. That met our own marks. It had no case like this one, with such a species on this sort of substrate, so these values' errors may be larger. On the molecules by which we chose the PAW files, r²SCAN's shifts differed on average from those of all-electron PySCF, whose whole core relaxes, by 0.03 eV for O (2%; 8 molecules; 0.05 eV in the final-state part alone), 0.05 eV for C (1%; 10 molecules; 0.03 eV in the final-state part alone) and 0.18 eV for Si (7%; 6 molecules; 0.11 eV in the final-state part alone). In tests on a few insulators and semiconductors, a line moved by 0.03 eV on average and 0.16 at most with the holes twice as far apart, at the same coverage (21 holes, in PBEsol); by 0.03 eV on average and 0.10 at most with a thicker slab (9 holes, in PBEsol); by 0.01 eV on average and 0.08 at most with a finer k-mesh (15 holes, in PBEsol); by 0.03 eV on average and 0.13 at most with a cutoff of 600 eV and exact projectors (9 holes, in r²SCAN). Between our thin slabs of one compound, the distance of the substrate's own lines from each other varies by up to about 0.4 eV (0.7 in SrTiO₃). No shift of a surface species from a free molecule was checked against measurements, and such a one also has the error of the face's vacuum level. The lines are for this coverage, and include the field of the species in the other cells. In three PBEsol tests outside metals, a quarter of the coverage moved a line by 0.14 to 0.37 eV, or 14 to 27% of the species' change to the vacuum level. A line also depends on its structure: bonds 0.02 Å shorter moved one molecule's Hf 4f by 0.22 eV.", "substrate": {"about": "Its own lines are of a hole on one atom near the clean slab's middle, which is only 5 Å under its outermost atoms, moved by their initial-state shifts to the mean of that element's atoms there.", "binding_energy_eV": {"Si 2p3/2": {"r²SCAN": 108.81, "HSE06": 108.85, "PBEsol": 108.57}, "O 1s": {"r²SCAN": 538.17, "HSE06": 538.16, "PBEsol": 538.18}}, "standard_deviation_of_those_atoms'_levels_in_r²SCAN_eV": {"Si": 0.18, "O": 0.16}, "electronic_permittivity_in_the_slab's_middle_in_r²SCAN": 2.3, "change_of_the_vacuum_level_from_the_clean_face's_in_r²SCAN_eV": -0.18}, "lines": [{"line": "O 1s", "atom": "O1", "which_is": "O in CHO2, bonded to C, and to Si of the surface", "atoms_like_it_with_itself": 1, "bond_lengths_ang": {"C": [1.34], "surface Si": [1.68]}, "height_over_the_clean_face's_outermost_heavy_atom_ang": -0.1, "binding_energy_eV": {"r²SCAN": 539.68, "HSE06": 539.68, "PBEsol": 539.68}, "shifts": [{"from": "the substrate's own line", "eV": {"r²SCAN": 1.51, "HSE06": 1.52, "PBEsol": 1.51}, "initial-state_part_in_r²SCAN_eV": 1.33, "final-state_part_in_r²SCAN_eV": 0.18}, {"from": "free HCOOH's O bonded to C", "eV": {"r²SCAN": 0.8, "HSE06": 0.81, "PBEsol": 0.72}, "initial-state_part_in_r²SCAN_eV": 1.99, "final-state_part_in_r²SCAN_eV": -1.19}], "in_r²SCAN": {"bader_charge_without_and_with_the_hole_e": [-1.38, -0.77], "species'_gain_of_bader_electrons_with_the_hole": 0.14, "correction_for_the_hole's_images_already_included_eV": 2.33}}, {"line": "C 1s", "atom": "C2", "which_is": "C in CHO2, bonded to H and 2 O", "atoms_like_it_with_itself": 1, "bond_lengths_ang": {"H": [1.1], "O": [1.2, 1.34]}, "height_over_the_clean_face's_outermost_heavy_atom_ang": 1.0, "doubt": "Its energy was slow to settle, probably as electrons drifted into a level that the hole pulls down. So every functional's value may include some or all of that transfer, and a measured line may be split, or lie higher. ", "binding_energy_eV": {"r²SCAN": 295.53, "HSE06": 295.8, "PBEsol": 295.33}, "shifts": [{"from": "free HCOOH's C bonded to H and 2 O", "eV": {"r²SCAN": -0.2, "HSE06": -0.12, "PBEsol": -0.26}, "initial-state_part_in_r²SCAN_eV": 1.02, "final-state_part_in_r²SCAN_eV": -1.22}], "in_r²SCAN": {"bader_charge_without_and_with_the_hole_e": [1.63, 0.53], "species'_gain_of_bader_electrons_with_the_hole": 0.18, "correction_for_the_hole's_images_already_included_eV": 2.37}}, {"line": "O 1s", "atom": "O3", "which_is": "O in CHO2, bonded to C", "atoms_like_it_with_itself": 1, "bond_lengths_ang": {"C": [1.2]}, "hydrogen_bonds": ["accepted from O, 2.03 Å from the H"], "height_over_the_clean_face's_outermost_heavy_atom_ang": 0.9, "binding_energy_eV": {"r²SCAN": 538.79, "HSE06": 538.79, "PBEsol": 538.81}, "shifts": [{"from": "the substrate's own line", "eV": {"r²SCAN": 0.62, "HSE06": 0.63, "PBEsol": 0.64}, "initial-state_part_in_r²SCAN_eV": 0.35, "final-state_part_in_r²SCAN_eV": 0.27}, {"from": "free HCOOH's O bonded to C", "eV": {"r²SCAN": -0.09, "HSE06": -0.09, "PBEsol": -0.15}, "initial-state_part_in_r²SCAN_eV": 1.01, "final-state_part_in_r²SCAN_eV": -1.1}], "in_r²SCAN": {"bader_charge_without_and_with_the_hole_e": [-1.18, -0.65], "species'_gain_of_bader_electrons_with_the_hole": 0.11, "correction_for_the_hole's_images_already_included_eV": 2.39}}, {"line": "Si 2p3/2", "atom": "Si4", "which_is": "surface Si bonded to 3 O, and to O of the species", "atoms_like_it_with_itself": 1, "bond_lengths_ang": {"O": [1.61, 1.61, 1.62], "species O": [1.68]}, "height_over_the_clean_face's_outermost_heavy_atom_ang": -1.5, "binding_energy_eV": {"r²SCAN": 109.34, "HSE06": 109.4, "PBEsol": 109.09}, "shifts": [{"from": "the substrate's own line", "eV": {"r²SCAN": 0.53, "HSE06": 0.55, "PBEsol": 0.52}, "initial-state_part_in_r²SCAN_eV": 0.45, "final-state_part_in_r²SCAN_eV": 0.08}], "in_r²SCAN": {"bader_charge_without_and_with_the_hole_e": [3.23, 3.48], "correction_for_the_hole's_images_already_included_eV": 2.18}}, {"line": "O 1s", "atom": "O5", "which_is": "surface O bonded to H and Si", "atoms_like_it_with_itself": 1, "bond_lengths_ang": {"H": [0.97], "Si": [1.61]}, "hydrogen_bonds": ["donated to O, 2.03 Å from the H"], "height_over_the_clean_face's_outermost_heavy_atom_ang": -0.8, "binding_energy_eV": {"r²SCAN": 538.07, "HSE06": 538.05, "PBEsol": 538.04}, "shifts": [{"from": "the substrate's own line", "eV": {"r²SCAN": -0.1, "HSE06": -0.11, "PBEsol": -0.14}, "initial-state_part_in_r²SCAN_eV": -0.56, "final-state_part_in_r²SCAN_eV": 0.46}], "in_r²SCAN": {"bader_charge_without_and_with_the_hole_e": [-1.49, -0.85], "correction_for_the_hole's_images_already_included_eV": 2.22}}], "agreement_of_the_functionals": {"shifts_whose_sign_they_agree_on": 6, "shifts_whose_sign_they_disagree_on": 0, "other_shifts_within_0.1_eV_of_zero_in_one_or_more": 1, "their_mean_span": "0.06 eV, or 10% of the shifts' mean size"}, "clean_face's_top_atoms'_binding_energies_in_r²SCAN_eV": ["O bonded to H and Si, 0.3 Å deep: 538.64", "Si bonded to 4 O, 1.1 Å deep: 109.34", "O bonded to 2 Si, 1.6 Å deep: 537.91"], "structure": {"about": "In Å, with z along the outward normal. The atoms with lines are numbered, and the rest of the species and the slab's nearest atoms follow.", "cell_ang": [[12.048, 0.0, 0.0], [-0.184, 12.041, 0.0], [0.0, 0.0, 22.0]], "atoms": ["O1 0.00 0.00 0.00", "C2 -0.47 -0.70 1.03", "O3 -1.45 -1.41 0.99", "Si4 -0.81 -0.15 -1.46", "O5 -3.78 -2.17 -0.71", "H 0.13 -0.56 1.94", "H -3.05 -1.81 -0.20", "O -0.15 0.93 -2.45", "Si -4.94 -1.25 -1.33", "O -2.31 0.36 -1.21", "O -0.56 -1.66 -1.99", "O -6.36 -1.93 -0.89", "O -4.92 -1.37 -3.00", "O -4.78 0.33 -0.81", "Si -0.46 1.39 -3.97", "Si 0.49 -2.41 -3.01", "Si -3.60 1.37 -1.28", "O -2.82 -2.79 -3.71", "O -2.88 -0.17 -3.92", "O 1.46 -1.25 -3.55", "H 0.88 3.17 -0.14", "Si -3.73 -1.53 -4.10", "O -0.58 0.09 -4.93"]}, "run_times": ["the ground state of a slab in VASP, in PBEsol and then r²SCAN and then HSE06, with its answer to a field (100 atoms): 939 s on 16 vCPUs (AMD EPYC).", "a core hole of a slab in VASP, in PBEsol and then r²SCAN and then HSE06, 5 runs (100 atoms): 468 to 604 s each on 16 vCPUs (AMD EPYC)."]}